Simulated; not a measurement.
{"formula": "Cu2NiAsO6", "space_group": "C2/c", "property": "a calculation that gave no result", "of": {"calculation": "magnetocrystalline anisotropy", "settings": {"functional": "r2SCAN", "self-consistent": false}}, "method": {"name": "magnetocrystalline anisotropy, for the crystal as relaxed in r²SCAN+U (U = 3 eV on Cu and 2.4 eV on Ni)", "program": "dft"}, "notes": ["The remaining notes are on the crystal's structure and ground state.", "In our tests on ten oxides and oxychlorides of divalent Cu, the gap in r²SCAN with a U missed measured ones by 0.4 eV on average, and was from 1.0 too narrow to 0.4 too wide.", "r²SCAN+U can choose the wrong magnetic order, or give one to a crystal that really has none.", "Where Cu is beyond divalent, the gap and the moments can be false: r²SCAN with a U gave both to LaCuO₃, whose films are paramagnetic metals (Wang et al., arXiv:2504.07369, 2025)."], "caution": "The crystal's structure or ground state is in some doubt; see the notes after the results.", "structure": {"cell": {"a": 9.624, "b": 8.345, "c": 4.977, "beta": 83.57}, "sites": [["Cu", "8f", 0.2269, 0.1318, 0.236], ["Ni", "4e", 0, 0.4201, 0.25], ["As", "4e", 0, 0.777, 0.25], ["O", "8f", 0.1108, 0.2685, 0.0342], ["O", "8f", 0.1047, 0.411, 0.5863], ["O", "8f", 0.1218, 0.0963, 0.585]], "relaxed_in": "r²SCAN+U (U = 3 eV on Cu and 2.4 eV on Ni)", "starting_structure": "a calculated one from the Alexandria database"}, "ground_state": {"method": "r²SCAN+U", "program": "dft", "energy_above_hull_meV_per_atom": 92, "magnetic_order": "antiferromagnetic"}, "notes_on_the_results": {"notes": ["The anisotropy is not settled, since second variation couldn't be solved, and self-consistent runs alone aren't made for an order of so low a symmetry. The finest k-mesh has 90 points, with a smearing of 0.05 eV.", "The remaining notes are on the crystal's structure and ground state.", "The crystal's relaxation moved far from the starting structure."]}, "run_times": {"this_calculation": ["r²SCAN single point with force-theorem magnetic anisotropy, stopped by an error (20 atoms, 54 k-points, spin-polarised): 56 s on 16 vCPUs (AMD EPYC).", "r²SCAN single point (20 atoms, 54 k-points, spin-polarised): 1.8 min on 4 vCPUs (AMD EPYC).", "r²SCAN single point (20 atoms, 90 k-points, spin-polarised): 42 s on 16 vCPUs (AMD EPYC).", "pymatgen, Ewald sums of magnetic dipoles: 1 s on 4 vCPUs (AMD EPYC).", "Together these used 33 vCPU-minutes."]}}